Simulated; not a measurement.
{"formula": "Li3PdF6", "space_group": "R-3", "property": "effective masses", "method": {"name": "r²SCAN without spin–orbit coupling or phonons, as the bare bands' conductivity masses, averaged over each edge's carriers at 300 K", "program": "The DFT code and BoltzTraP2 26.3.1"}, "notes": ["A carrier's mass is the harmonic mean over directions.", "The distance to the next band is the least at one k-point, among the states within 0.1 eV of the edge.", "A density-of-states mass is that of one band with both spins which would hold as many carriers.", "The moments are held in their order, which a real crystal may have lost at 300 K. Another order, even of nearly the same energy, can halve or double a heavy mass.", "Values are capped at 50 mₑ. A heavier mass is only rough, and the interpolation's noise can make it far too light.", "Coordinates of k are in the reciprocal axes of the conventional cell.", "The remaining notes are on the crystal's structure and ground state.", "r²SCAN can choose the wrong magnetic order, or give one to a crystal that really has none."], "caution": "Some of these results are doubtful; see the notes after them.", "structure": {"cell": {"a": 8.536, "c": 10.57}, "sites": [["Li", "18f", 0.0154, 0.2349, 0.21], ["Pd", "3a", 0, 0, 0], ["Pd", "3b", 0, 0, 0.5], ["F", "18f", 0.0099, 0.1922, 0.8634], ["F", "18f", 0.0262, 0.1938, 0.3942]], "relaxed_in": "r²SCAN", "starting_structure": "a calculated one from the Alexandria database"}, "values": {"electron_mass_mₑ": 11, "electron_masses_by_direction_mₑ": {"in the ab plane": 12, "along c": 11}, "electron_density_of_states_mass_mₑ": 15, "effective_density_of_conduction_states_at_300_K_per_cm3": 1.5e+21, "conduction_bottom_at": "zone-boundary point k = (0.5, 0, 0.5)", "distance_to_the_next_conduction_band_of_its_spin_eV": 0.0, "distance_to_the_conduction_bottom_of_the_other_spin_eV": 0.01, "hole_mass_mₑ": "over 50", "hole_masses_by_direction_mₑ": {"in the ab plane": "over 50", "along c": 46}, "hole_density_of_states_mass_mₑ": 24, "effective_density_of_valence_states_at_300_K_per_cm3": 3e+21, "valence_top_at": "zone-boundary point k = (0, 0, 1.5)", "distance_to_the_next_valence_band_of_its_spin_eV": 0.0, "distance_to_the_valence_top_of_the_other_spin_eV": 0.55}, "ground_state": {"method": "r²SCAN", "program": "dft", "energy_above_hull_meV_per_atom": 55, "magnetic_order": "ferromagnetic", "kind_of_order_is_decided_in_this_method": false}, "notes_on_the_results": {"notes": ["Holes, whose edge lies at the zone-boundary point k = (0, 0, 1.5): 54 mₑ in the ab plane and 46.0 along c, with a harmonic mean of 51. Their density-of-states mass, that of one band with both spins which would hold as many carriers as all their valleys do, is 24.4 mₑ. Two bands of one spin meet at the edge, to within 5 meV. The other spin's edge lies about 0.55 eV lower.", "HSE06 puts the conduction bottom at Γ, so the electrons' masses may differ from these.", "HSE06 puts the valence top at zone-boundary point k = (0, 0.5, 1), so the holes' masses may differ from these.", "The gap of these bands, 0.61 eV, is well under HSE06's, 2.15, so their edges may be other states than the real ones, or have other shapes.", "The remaining notes are on the crystal's structure and ground state.", "The magnetic order is undecided, since the lowest states are too close to rank with confidence.", "Without a U, the gap in r²SCAN of a compound with moments on an open d shell can be several times too narrow."], "on_the_method": {"known_error": "We have no test on magnets or on bands as narrow as its electrons' and holes', whose masses depend strongly on the functional, and whose real carriers often hop as small polarons."}}, "run_times": {"this_property": ["r²SCAN single point with band energies, 5 runs (20 atoms, 6×6×6 k-mesh, spin-polarised): from 11 s (bands at 1 k-point) to 50 s (bands at 320 k-points) on 16 vCPUs (Intel Xeon), summing to 2.5 min.", "BoltzTraP2, band interpolation and Boltzmann transport (20 atoms, 6 bands, 302 irreducible k-points): 4 s on 4 vCPUs (Intel Xeon).", "Together these used 40 vCPU-minutes."]}}